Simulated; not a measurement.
{"series": "A free film of tetragonal (P4₂/nmc) ZrO2 with (101) faces, 3 layers of cations thick, at its crystal's own lattice, with both faces ended alike", "what_changes": "the ending", "about": "These values are gathered from the members' own records, and the series may have further members that aren't given here. A pair of members is compared in the methods that have both. The methods disagree on it if two put it in opposite orders, each by more than any stated margin, and it's otherwise too close to tell if one is within that margin. Signs are counted likewise. A percentage is null where the mean size is within the margin. Agreement between methods doesn't show that they're right.", "quantities": [{"quantity": "the film's gap, in eV", "methods_and_checks": [{"for": ["bare"], "about": "Single points, in VASP unless another code is named, on r²SCAN+rVV10 structures that the learned potential PET-MAD searched, at 0 K with static nuclei. One-shot HSE06 is HSE06's energy and levels on r²SCAN+rVV10's orbitals, without self-consistency. The crystals' ionisation energies in HSE06, one-shot or self-consistent, against 9 from photoemission on oxides and GaN: 7% off on average (our mark is 10%), and 3 are too large in size; the changes between them are 71% off (mark 50%), and 24 of 27 go the right way. This missed our marks. A search with twice the effort, from another seed, found a lower form, by over 0.02 J/m², in 0 of 40 bare films that keep their phase. The largest gain was 0.00 J/m², or 0% of their mean surface energy. The records give the forms so found, but a film with no such start may have missed as much. One-shot gaps are wider than self-consistent ones by 10% in TiO2, 32% in CeO2, and within 5% of them in our other compounds that had both."}, {"for": ["4 × (H2O taken up) on each face"], "about": "Single points, in VASP unless another code is named, on r²SCAN+rVV10 structures that the learned potential PET-MAD searched, at 0 K with static nuclei. One-shot HSE06 is HSE06's energy and levels on r²SCAN+rVV10's orbitals, without self-consistency. The crystals' ionisation energies in HSE06, one-shot or self-consistent, against 9 from photoemission on oxides and GaN: 7% off on average (our mark is 10%), and 3 are too large in size; the changes between them are 71% off (mark 50%), and 24 of 27 go the right way. This missed our marks. A search with twice the effort, from another seed, found a lower form, by over 0.02 J/m², in 3 of 34 films with an ending or moved ions that keep their phase. The largest gain was 0.09 J/m², or 8% of their mean surface energy. The records give the forms so found, but a film with no such start may have missed as much. With hydrogen on the faces, the levels depend on which of several nearly tied arrangements is lowest. In 33 of our first 94 watered films with several forms, those within 0.1 eV of each other differed by over 0.5 eV in the vacuum's step, and by up to 1.9 eV, or 30% of an ionisation energy. One-shot gaps are wider than self-consistent ones by 10% in TiO2, 32% in CeO2, and within 5% of them in our other compounds that had both."}, {"for": ["4 × (O replaced by 2 F) on each face"], "about": "Single points, in VASP unless another code is named, on r²SCAN+rVV10 structures that the learned potential PET-MAD searched, at 0 K with static nuclei. One-shot HSE06 is HSE06's energy and levels on r²SCAN+rVV10's orbitals, without self-consistency. The crystals' ionisation energies in HSE06, one-shot or self-consistent, against 9 from photoemission on oxides and GaN: 7% off on average (our mark is 10%), and 3 are too large in size; the changes between them are 71% off (mark 50%), and 24 of 27 go the right way. This missed our marks. A search with twice the effort, from another seed, found a lower form, by over 0.02 J/m², in 3 of 34 films with an ending or moved ions that keep their phase. The largest gain was 0.09 J/m², or 8% of their mean surface energy. The records give the forms so found, but a film with no such start may have missed as much. One-shot gaps are wider than self-consistent ones by 10% in TiO2, 32% in CeO2, and within 5% of them in our other compounds that had both."}], "members": [{"member": "bare", "r²SCAN+rVV10": 4.26, "one-shot HSE06": 5.49, "HSE06": 5.37}, {"member": "4 × (H2O taken up) on each face", "r²SCAN+rVV10": 4.91, "one-shot HSE06": 5.76, "HSE06": 5.67}, {"member": "4 × (O replaced by 2 F) on each face", "note": "It was cut through a plane of cations, which left at least one face grooved or stepped, with its outer plane only partly filled. Its layers here are equal groups of cations in order of their heights as cut, and one may span two planes. It's so thin that our marks say little about its phase. It lies on another cut of the crystal than the one that breaks the fewest bonds, on which it ended higher or left its phase. Like films may lie on either cut, and a difference between them can be mainly due to that. The bare film that its change counts from lies on another cut of the crystal, so that change includes rearranging the film from one cut to the other.", "r²SCAN+rVV10": 5.08, "one-shot HSE06": 6.33, "HSE06": 6.23}], "agreement": {"margin": 0.05, "all methods": {"on_each_member's_sign": {"agree": 3, "disagree": 0}, "on_each_pair's_order": {"agree": 3, "disagree": 0}}, "one-shot HSE06 against r²SCAN+rVV10": {"on_each_member's_sign": {"agree": 3, "disagree": 0}, "on_each_pair's_order": {"agree": 3, "disagree": 0}, "mean_difference": 1.11, "mean_absolute_difference_as_percent_of_the_mean_size": 23.4, "mean_absolute_difference_in_changes_between_members_as_percent_of_their_mean_size": 48.8}, "HSE06 against r²SCAN+rVV10": {"on_each_member's_sign": {"agree": 3, "disagree": 0}, "on_each_pair's_order": {"agree": 3, "disagree": 0}, "mean_difference": 1.01, "mean_absolute_difference_as_percent_of_the_mean_size": 21.2, "mean_absolute_difference_in_changes_between_members_as_percent_of_their_mean_size": 47.6}}}, {"quantity": "the crystal's ionisation energy through the film's faces, as their mean, in eV", "methods_and_checks": [{"for": ["bare"], "about": "Single points, in VASP unless another code is named, on r²SCAN+rVV10 structures that the learned potential PET-MAD searched, at 0 K with static nuclei. One-shot HSE06 is HSE06's energy and levels on r²SCAN+rVV10's orbitals, without self-consistency. The crystals' ionisation energies in HSE06, one-shot or self-consistent, against 9 from photoemission on oxides and GaN: 7% off on average (our mark is 10%), and 3 are too large in size; the changes between them are 71% off (mark 50%), and 24 of 27 go the right way. This missed our marks. A search with twice the effort, from another seed, found a lower form, by over 0.02 J/m², in 0 of 40 bare films that keep their phase. The largest gain was 0.00 J/m², or 0% of their mean surface energy. The records give the forms so found, but a film with no such start may have missed as much. One-shot gaps are wider than self-consistent ones by 10% in TiO2, 32% in CeO2, and within 5% of them in our other compounds that had both."}, {"for": ["4 × (H2O taken up) on each face"], "about": "Single points, in VASP unless another code is named, on r²SCAN+rVV10 structures that the learned potential PET-MAD searched, at 0 K with static nuclei. One-shot HSE06 is HSE06's energy and levels on r²SCAN+rVV10's orbitals, without self-consistency. The crystals' ionisation energies in HSE06, one-shot or self-consistent, against 9 from photoemission on oxides and GaN: 7% off on average (our mark is 10%), and 3 are too large in size; the changes between them are 71% off (mark 50%), and 24 of 27 go the right way. This missed our marks. A search with twice the effort, from another seed, found a lower form, by over 0.02 J/m², in 3 of 34 films with an ending or moved ions that keep their phase. The largest gain was 0.09 J/m², or 8% of their mean surface energy. The records give the forms so found, but a film with no such start may have missed as much. With hydrogen on the faces, the levels depend on which of several nearly tied arrangements is lowest. In 33 of our first 94 watered films with several forms, those within 0.1 eV of each other differed by over 0.5 eV in the vacuum's step, and by up to 1.9 eV, or 30% of an ionisation energy. One-shot gaps are wider than self-consistent ones by 10% in TiO2, 32% in CeO2, and within 5% of them in our other compounds that had both."}, {"for": ["4 × (O replaced by 2 F) on each face"], "about": "Single points, in VASP unless another code is named, on r²SCAN+rVV10 structures that the learned potential PET-MAD searched, at 0 K with static nuclei. One-shot HSE06 is HSE06's energy and levels on r²SCAN+rVV10's orbitals, without self-consistency. The crystals' ionisation energies in HSE06, one-shot or self-consistent, against 9 from photoemission on oxides and GaN: 7% off on average (our mark is 10%), and 3 are too large in size; the changes between them are 71% off (mark 50%), and 24 of 27 go the right way. This missed our marks. A search with twice the effort, from another seed, found a lower form, by over 0.02 J/m², in 3 of 34 films with an ending or moved ions that keep their phase. The largest gain was 0.09 J/m², or 8% of their mean surface energy. The records give the forms so found, but a film with no such start may have missed as much. One-shot gaps are wider than self-consistent ones by 10% in TiO2, 32% in CeO2, and within 5% of them in our other compounds that had both."}], "members": [{"member": "bare", "r²SCAN+rVV10": 7.6, "one-shot HSE06": 8.31, "HSE06": 8.28}, {"member": "4 × (H2O taken up) on each face", "r²SCAN+rVV10": 5.92, "one-shot HSE06": 6.63, "HSE06": 6.62}, {"member": "4 × (O replaced by 2 F) on each face", "note": "It was cut through a plane of cations, which left at least one face grooved or stepped, with its outer plane only partly filled. Its layers here are equal groups of cations in order of their heights as cut, and one may span two planes. It's so thin that our marks say little about its phase. It lies on another cut of the crystal than the one that breaks the fewest bonds, on which it ended higher or left its phase. Like films may lie on either cut, and a difference between them can be mainly due to that. The bare film that its change counts from lies on another cut of the crystal, so that change includes rearranging the film from one cut to the other.", "r²SCAN+rVV10": 8.93, "one-shot HSE06": 9.65, "HSE06": 9.77}], "agreement": {"margin": 0.05, "all methods": {"on_each_member's_sign": {"agree": 3, "disagree": 0}, "on_each_pair's_order": {"agree": 3, "disagree": 0}}, "one-shot HSE06 against r²SCAN+rVV10": {"on_each_member's_sign": {"agree": 3, "disagree": 0}, "on_each_pair's_order": {"agree": 3, "disagree": 0}, "mean_difference": 0.713, "mean_absolute_difference_as_percent_of_the_mean_size": 9.5, "mean_absolute_difference_in_changes_between_members_as_percent_of_their_mean_size": 0.3}, "HSE06 against r²SCAN+rVV10": {"on_each_member's_sign": {"agree": 3, "disagree": 0}, "on_each_pair's_order": {"agree": 3, "disagree": 0}, "mean_difference": 0.74, "mean_absolute_difference_as_percent_of_the_mean_size": 9.9, "mean_absolute_difference_in_changes_between_members_as_percent_of_their_mean_size": 5.3}}}, {"quantity": "the mean surface stress, in N/m", "methods_and_checks": [{"for": ["bare"], "about": "Single points, in VASP unless another code is named, on r²SCAN+rVV10 structures that the learned potential PET-MAD searched, at 0 K with static nuclei. One-shot HSE06 is HSE06's energy and levels on r²SCAN+rVV10's orbitals, without self-consistency. It hasn't been checked against measurements. A search with twice the effort, from another seed, found a lower form, by over 0.02 J/m², in 0 of 40 bare films that keep their phase. The largest gain was 0.00 J/m², or 0% of their mean surface energy. The records give the forms so found, but a film with no such start may have missed as much."}, {"for": ["4 × (H2O taken up) on each face", "4 × (O replaced by 2 F) on each face"], "about": "Single points, in VASP unless another code is named, on r²SCAN+rVV10 structures that the learned potential PET-MAD searched, at 0 K with static nuclei. One-shot HSE06 is HSE06's energy and levels on r²SCAN+rVV10's orbitals, without self-consistency. It hasn't been checked against measurements. A search with twice the effort, from another seed, found a lower form, by over 0.02 J/m², in 3 of 34 films with an ending or moved ions that keep their phase. The largest gain was 0.09 J/m², or 8% of their mean surface energy. The records give the forms so found, but a film with no such start may have missed as much."}], "members": [{"member": "bare", "r²SCAN+rVV10": 4.99}, {"member": "4 × (H2O taken up) on each face", "r²SCAN+rVV10": -0.15}, {"member": "4 × (O replaced by 2 F) on each face", "note": "It was cut through a plane of cations, which left at least one face grooved or stepped, with its outer plane only partly filled. Its layers here are equal groups of cations in order of their heights as cut, and one may span two planes. It's so thin that our marks say little about its phase. It lies on another cut of the crystal than the one that breaks the fewest bonds, on which it ended higher or left its phase. Like films may lie on either cut, and a difference between them can be mainly due to that. The bare film that its change counts from lies on another cut of the crystal, so that change includes rearranging the film from one cut to the other.", "r²SCAN+rVV10": -0.89}]}]}